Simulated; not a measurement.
{"formula": "MnF2", "space_group": "Pbcn", "property": "infrared spectrum", "method": {"name": "r²SCAN+U (U = 1.7 eV on Mn), from the harmonic vibrations at Γ and the Born charges, with those charges from Berry phases, and with the electronic permittivity in HSE06", "program": "dft", "known_error": "In our tests of r²SCAN on 200 measured infrared and Raman lines of 41 crystals, half of the frequencies were within 1.6% and nine in ten within 7%, soft ones worst, but no intensity was compared with a measurement; none of those tests was on a magnet."}, "notes": ["In our tests HSE06's electronic permittivity was 5% below the measured one in MnO, and 7 to 25% below PBEsol+U's in four oxides.", "By symmetry, the optical modes are 4Ag + 5B1g + 4B2g + 5B3g, seen in Raman spectra alone; 4B1u + 3B2u + 4B3u, seen in infrared spectra alone; and 4Au, seen in neither.", "Only a few kinds of bond are examined in naming a mode's motion, so it may also stretch others.", "The lines are at their harmonic, transverse frequencies. Stability away from Γ wasn't calculated. Intensities are areas, averaged over directions and for a mole of the formula as it's written. A relative one has the largest as 100, and is null where symmetry forbids the line. Brackets give the direction of the field that is absorbed. Only the main shares of the kinetic energy are given.", "The remaining notes are on the crystal's structure and ground state.", "In our tests on five chlorides and bromides, the gap in r²SCAN with a U was up to 1.5 eV too narrow. We have tested no fluoride, whose gap may be several eV too narrow.", "r²SCAN+U can choose the wrong magnetic order, or give one to a crystal that really has none."], "caution": "Some of these results are doubtful; see the notes after them.", "structure": {"cell": {"a": 4.956, "b": 5.817, "c": 5.364}, "sites": [["Mn", "4c", 0, 0.1708, 0.25], ["F", "8d", 0.2285, 0.1059, 0.5789]], "relaxed_in": "r²SCAN+U (U = 1.7 eV on Mn)", "starting_structure": "a calculated one from the Materials Project"}, "values": {"infrared_active_lines": 11, "strongest_line_cm-1": 316, "its_intensity_km_per_mol": 175, "total_intensity_km_per_mol": 751, "highest_polar_longitudinal_frequency_cm-1": 508, "lines": [{"frequency_cm-1": 88, "symmetry": "B1u (∥ c)", "relative_intensity": 9, "raman_active": false, "kinetic_energy": "F 88%"}, {"frequency_cm-1": 97, "symmetry": "B3g", "relative_intensity": null, "raman_active": true, "kinetic_energy": "F 89%"}, {"frequency_cm-1": 107, "symmetry": "Ag", "relative_intensity": null, "raman_active": true, "kinetic_energy": "Mn 62%, F 38%"}, {"frequency_cm-1": 129, "symmetry": "B3u (∥ a)", "relative_intensity": 22, "raman_active": false, "kinetic_energy": "F 75%, Mn 25%"}, {"frequency_cm-1": 139, "symmetry": "B3g", "relative_intensity": null, "raman_active": true, "kinetic_energy": "Mn 81%, F 19%"}, {"frequency_cm-1": 148, "symmetry": "B1g", "relative_intensity": null, "raman_active": true, "kinetic_energy": "Mn 83%, F 17%"}, {"frequency_cm-1": 167, "symmetry": "Ag", "relative_intensity": null, "raman_active": true, "kinetic_energy": "F 77%, Mn 23%"}, {"frequency_cm-1": 167, "symmetry": "B1g", "relative_intensity": null, "raman_active": true, "kinetic_energy": "Mn 80%, F 20%"}, {"frequency_cm-1": 168, "symmetry": "B2u (∥ b)", "relative_intensity": 34, "raman_active": false, "kinetic_energy": "F 82%, Mn 18%"}, {"frequency_cm-1": 168, "symmetry": "B3u (∥ a)", "relative_intensity": 7, "raman_active": false, "kinetic_energy": "Mn 71%, F 29%"}, {"frequency_cm-1": 172, "symmetry": "Au", "relative_intensity": null, "raman_active": false, "kinetic_energy": "F 82%, Mn 18%"}, {"frequency_cm-1": 178, "symmetry": "B1g", "relative_intensity": null, "raman_active": true, "kinetic_energy": "F 98%"}, {"frequency_cm-1": 195, "symmetry": "B2g", "relative_intensity": null, "raman_active": true, "kinetic_energy": "F 77%, Mn 23%"}, {"frequency_cm-1": 197, "symmetry": "Au", "relative_intensity": null, "raman_active": false, "kinetic_energy": "Mn 65%, F 35%"}, {"frequency_cm-1": 230, "symmetry": "Ag", "relative_intensity": null, "raman_active": true, "kinetic_energy": "F 97%", "motion": "stretches Mn–F"}, {"frequency_cm-1": 234, "symmetry": "B1u (∥ c)", "relative_intensity": 41, "raman_active": false, "kinetic_energy": "F 83%, Mn 17%", "motion": "stretches Mn–F"}, {"frequency_cm-1": 256, "symmetry": "B2g", "relative_intensity": null, "raman_active": true, "kinetic_energy": "F 72%, Mn 28%", "motion": "stretches Mn–F"}, {"frequency_cm-1": 266, "symmetry": "B3g", "relative_intensity": null, "raman_active": true, "kinetic_energy": "F 98%", "motion": "stretches Mn–F"}, {"frequency_cm-1": 282, "symmetry": "B1u (∥ c)", "relative_intensity": 1, "raman_active": false, "kinetic_energy": "Mn 90%"}, {"frequency_cm-1": 289, "symmetry": "B2g", "relative_intensity": null, "raman_active": true, "kinetic_energy": "F 54%, Mn 46%"}, {"frequency_cm-1": 296, "symmetry": "B1g", "relative_intensity": null, "raman_active": true, "kinetic_energy": "F 79%, Mn 21%", "motion": "stretches Mn–F"}, {"frequency_cm-1": 299, "symmetry": "B3g", "relative_intensity": null, "raman_active": true, "kinetic_energy": "Mn 94%"}, {"frequency_cm-1": 302, "symmetry": "B3u (∥ a)", "relative_intensity": 15, "raman_active": false, "kinetic_energy": "F 75%, Mn 25%", "motion": "stretches Mn–F"}, {"frequency_cm-1": 316, "symmetry": "B2u (∥ b)", "relative_intensity": 100, "raman_active": false, "kinetic_energy": "F 78%, Mn 22%", "motion": "stretches Mn–F"}, {"frequency_cm-1": 323, "symmetry": "Au", "relative_intensity": null, "raman_active": false, "kinetic_energy": "F 86%", "motion": "stretches Mn–F"}, {"frequency_cm-1": 331, "symmetry": "B1u (∥ c)", "relative_intensity": 96, "raman_active": false, "kinetic_energy": "F 78%, Mn 22%", "motion": "stretches Mn–F"}, {"frequency_cm-1": 367, "symmetry": "B3u (∥ a)", "relative_intensity": 98, "raman_active": false, "kinetic_energy": "F 80%, Mn 20%", "motion": "stretches Mn–F"}, {"frequency_cm-1": 385, "symmetry": "B3g", "relative_intensity": null, "raman_active": true, "kinetic_energy": "F 88%", "motion": "stretches Mn–F"}, {"frequency_cm-1": 391, "symmetry": "Ag", "relative_intensity": null, "raman_active": true, "kinetic_energy": "F 88%", "motion": "stretches Mn–F"}, {"frequency_cm-1": 397, "symmetry": "Au", "relative_intensity": null, "raman_active": false, "kinetic_energy": "F 98%", "motion": "stretches Mn–F"}, {"frequency_cm-1": 406, "symmetry": "B2u (∥ b)", "relative_intensity": 6, "raman_active": false, "kinetic_energy": "F 99%", "motion": "stretches Mn–F"}, {"frequency_cm-1": 417, "symmetry": "B1g", "relative_intensity": null, "raman_active": true, "kinetic_energy": "F 87%", "motion": "stretches Mn–F"}, {"frequency_cm-1": 473, "symmetry": "B2g", "relative_intensity": null, "raman_active": true, "kinetic_energy": "F 98%", "motion": "stretches Mn–F"}]}, "ground_state": {"method": "r²SCAN+U", "program": "dft", "energy_above_hull_meV_per_atom": 0, "magnetic_order": "antiferromagnetic"}, "notes_on_the_results": {"notes": ["The second strongest line, at 367 cm⁻¹, is 98% as strong as the strongest, so a small error could make them change places.", "The Born charges, as means over directions and each element's atoms, are 2.34 for Mn and −1.17 for F. A line's dipole needn't follow from the mean Born charges, since their principal values run from −1.56 to −0.73 for F."]}, "run_times": {"this_property": ["r²SCAN+U finite-difference Γ-point phonons with their ground state (12 atoms, 72 k-points, spin-polarised): 90 s on 16 vCPUs (AMD EPYC).", "r²SCAN+U single point with Berry-phase polarisation (12 atoms, 100 k-points, spin-polarised): 18 s on 4 vCPUs (AMD EPYC).", "r²SCAN+U single point with Berry-phase polarisation, 9 runs (12 atoms, 100 k-points, spin-polarised): 9 to 18 s each on 16 vCPUs (AMD EPYC), summing to 1.8 min.", "HSE06 single point (12 atoms, 3×3×3 k-mesh, spin-polarised): 16 s on 16 vCPUs (AMD EPYC).", "HSE06 DFPT permittivity and Born charges with their ground state (12 atoms, 3×3×3 k-mesh, further k-points of its own for the field's response, spin-polarised): 2.5 min on 16 vCPUs (AMD EPYC).", "Together these used 99 vCPU-minutes."]}}